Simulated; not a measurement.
{"formula": "MoMnB2", "space_group": "Amm2", "property": "magnetocrystalline anisotropy and orbital moments", "method": {"name": "r²SCAN with spin–orbit coupling, in the projected form, by second variation, summed by tetrahedra", "program": "dft", "known_error": "On 20 ferromagnetic metals in our tests, given their measured structures and orders, it had the measured easy direction for 16 and the anisotropy constant within a factor of two for 10, but another order can reverse its sign. r²SCAN has no unique form for spins that can tilt. On 60 random magnets with small cells, in the DFT code but with smearing, older PAW data and coarser k-meshes, the spin–orbit part in its multicollinear form, which we trust less, differed from the projected form's by a median of 21%, and had the other sign for 6. In the projected form, second variation came within 10% of self-consistent runs for 56 of the 58 of those that had both."}, "notes": ["In the calculated order, spins are opposed in all of the Mn–Mn pairs at 3.02 Å and in none at 3.12 Å. The real crystal's pattern can be another.", "The anisotropy is for 0 K, and includes the dipolar energy. We haven't tested the orbital moments against measurements.", "An element's sites are numbered as they come in the structure.", "The remaining notes are on the crystal's structure and ground state.", "r²SCAN can give a metal moments that are too large, or that the real one lacks, and can choose the wrong order."], "structure": {"cell": {"a": 3.019, "b": 3.123, "c": 8.115}, "sites": [["Mo", "2a", 0, 0, 0], ["Mn", "2b", 0.5, 0, 0.2873], ["B", "2a", 0, 0, 0.7113], ["B", "2b", 0.5, 0, 0.5855]], "relaxed_in": "r²SCAN", "starting_structure": "a calculated one, made by putting other elements into a structure from the Materials Project or the Crystallography Open Database and relaxing it with the learned potential PET-OMat"}, "values": {"anisotropy_constant_MJ_per_m3": 0.8, "anisotropy_energy_meV_per_magnetic_atom": 0.19, "easy_axis": "a", "hard_axis": "b", "direction_is_clear_of_the_k_point_error": true, "orbital_moments_μB": {"spins along a": {"Mn": 0.031}, "spins along c": {"Mn": 0.022}}}, "ground_state": {"method": "r²SCAN", "program": "dft", "energy_above_hull_meV_per_atom": 8, "magnetic_order": "antiferromagnetic"}, "notes_on_the_results": {"notes": ["Spin–orbit coupling is added to the collinear state by second variation. In r²SCAN the spin moments within atomic spheres are Mn ±2.66, B2 ±0.04 μB.", "The easiest direction is a. Spins along c cost 0.191 meV per magnetic atom more, and along b, the hardest, 0.205. The barrier between the first two is K = 0.80 MJ/m³, to within about 0.05 from the k-points and how they are summed.", "In meV per magnetic atom, the energy along c less that along a is made of +0.246 from spin–orbit coupling in second variation with smearing, +0.004 from removing the smearing and −0.059 from the dipolar fields between the atoms (without a sample's shape). Half the change in each element's spin–orbit energy is Mo +0.111, Mn +0.129, B +0.001. That splits what two elements cause together equally between them, and would add up to the first part if second order were exact.", "Orbital moments are means over a site's atoms, projected on orthogonalised (Löwdin) atomic orbitals, in second variation, and positive where parallel to the atom's spin.", "The dipolar part is summed over the spin density of the run without spin–orbit coupling. It leaves out each atom's field on itself, taking an atom to be all the points that lie nearest to it. With touching spheres as the atoms, it would be −0.057 meV per magnetic atom, in place of −0.059.", "In its projected form, r²SCAN sees the spin density only along the direction that is being tested, so a tilt of the spins away from that direction has no exchange field.", "The finest k-mesh has 5,184 points. The directions' energies are summed on it by tetrahedra, which have no smearing but converge more slowly with the k-mesh. The density, the spin and orbital moments and the elements' shares have a Gaussian smearing of 0.1 eV. The PAW data and the cutoff, of 528 eV, are the defaults of the DFT code."]}, "run_times": {"this_property": ["r²SCAN single point (8 atoms, 648 k-points, spin-polarised): 31 s on 4 vCPUs (Intel Xeon).", "NumPy and SciPy, dipolar sum over the spin density: 3 s on 4 vCPUs (Intel Xeon).", "r²SCAN single point with force-theorem magnetic anisotropy, continued from the converged state (8 atoms, 648 k-points, 5,184-point k-mesh for the non-self-consistent bands, spin-polarised): 5.1 min on 4 vCPUs (Intel Xeon).", "Together these used 23 vCPU-minutes."]}}